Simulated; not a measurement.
{"formula": "Ca(O2)Cl2", "space_group": "C2/m", "property": "band gap", "method": {"name": "HSE06, without phonons or spin–orbit coupling", "program": "dft", "known_error": "We have no test on such magnets, and in our tests on 44 magnetic insulators of 3d metals HSE06 missed the measured gap by 0.7 eV on average."}, "notes": ["Whether the gap is direct is judged in the zone of the magnetic cell, which is twice as large as the crystal's primitive cell and folds its bands.", "The remaining notes are on the crystal's structure and ground state.", "r²SCAN+rVV10 can choose the wrong magnetic order, or give one to a crystal that really has none."], "values": {"band_gap_eV": 5.05, "gap_type": "indirect", "least_direct_gap_eV": 5.09, "sizes_of_the_largest_moments_within_atomic_spheres_μB": {"O": 0.56}}, "structure": {"cell": {"a": 7.042, "b": 4.076, "c": 8.299, "beta": 98.73}, "sites": [["Ca", "2a", 0, 0, 0], ["Cl", "4i", 0.364, 0, 0.1711], ["O", "4i", 0.0776, 0, 0.4776]], "relaxed_in": "r²SCAN+rVV10", "starting_structure": "a calculated one from the Alexandria database"}, "ground_state": {"method": "r²SCAN+rVV10", "program": "dft", "energy_above_hull_meV_per_atom": 25, "band_gap_eV": 3.16, "magnetic_order": "antiferromagnetic"}, "run_times": {"this_property": ["HSE06 single point with band energies (10 atoms, 30 k-points, bands at 7 k-points, spin-polarised): 10 s on 16 vCPUs (Intel Xeon)."]}}